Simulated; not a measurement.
{"formula": "GeAs2Te4", "space_group": "R-3m", "property": "phonon spectrum", "method": {"name": "harmonic phonons by finite displacements in r²SCAN+rVV10", "program": "Our DFT code for the forces and phonopy 4.13 for the interpolation, with our own scripts for the force constants and sums", "known_error": "In our tests of r²SCAN, 11 of 136 crystals with a measured structure had an imaginary mode, and in 7 crystals whose lowest mode was at 20i to 73i cm⁻¹, VASP's lay within 9 cm⁻¹ of it."}, "notes": ["The force constants are from frozen waves at 8 distinct wavevectors, on a superlattice that is at least 16 Å across.", "The LO–TO splitting is from Born charges and ε∞ found by perturbation theory in our DFT code with r²SCAN.", "The zone's boundary is listed only where a wave doubles the cell.", "The dispersion's lines are in the reciprocal axes of the conventional cell, and run from Γ up to the wave that doubles the primitive cell. A point with * is interpolated, which is least sure for the lowest branches, and can make a real mode imaginary. At ζ = 0 the longitudinal modes have their shift for that direction.", "A negative frequency is an imaginary one.", "Wavevectors q are in the reciprocal axes of the conventional cell.", "The values leave out spin–orbit coupling.", "The remaining notes are on the crystal's structure and ground state.", "The ground state's two gaps alone don't show whether spin–orbit coupling has inverted the bands.", "With spin–orbit coupling a gap in r²SCAN+rVV10 is usually too narrow, unless the bands are inverted, so it needn't be nearer the real one than the gap without."], "caution": "Some of these results are doubtful; see the notes after them.", "structure": {"cell": {"a": 4.094, "c": 39.769}, "sites": [["Ge", "3a", 0, 0, 0], ["As", "6c", 0, 0, 0.4237], ["Te", "6c", 0, 0, 0.1295], ["Te", "6c", 0, 0, 0.2896]], "relaxed_in": "r²SCAN+rVV10", "starting_structure": "a calculated one from the Materials Project"}, "values": {"has_imaginary_modes": true, "most_imaginary_frequency_cm-1": -72, "most_imaginary_at": "Γ", "highest_frequency_cm-1": 196, "optical_frequencies_at_gamma_cm-1": [-72, -72, 38, 38, 59, 75, 75, 90, 109, 109, 118, 118, 123, 127, 127, 132, 189, 196], "frequencies_at_zone_boundary_cm-1": {"q = (0, 1/2, 1)": [-30, 27, 58, 65, 73, 74, 75, 82, 86, 90, 91, 93, 102, 108, 109, 112, 121, 122, 126, 167, 179], "q = (1/2, 0, 1/2)": [-27, 10, 64, 67, 70, 74, 82, 82, 85, 91, 92, 97, 100, 103, 110, 113, 121, 121, 126, 169, 179], "q = (0, 0, 3/2)": [-21, -21, 23, 34, 34, 41, 41, 51, 76, 76, 97, 107, 107, 110, 110, 123, 129, 129, 160, 193, 196]}, "dispersion_cm-1": {"(ζ, 0, 0)": {"ζ = 0": [-72, 0, 0, 0, 38, 38, 59, 75, 75, 90, 109, 109, 118, 118, 123, 125, 127, 132, 144, 189, 196], "ζ = 3/8*": [15, 43, 51, 56, 64, 71, 74, 79, 82, 84, 94, 95, 96, 106, 108, 115, 121, 125, 134, 167, 179], "ζ = 3/4": [14, 37, 47, 50, 51, 54, 69, 74, 76, 76, 91, 96, 96, 108, 111, 117, 124, 143, 155, 166, 175], "ζ = 9/8*": [17, 23, 38, 40, 49, 54, 57, 74, 76, 84, 95, 96, 102, 109, 113, 124, 126, 135, 168, 183, 185], "ζ = 3/2": [-30, 27, 58, 65, 73, 74, 75, 82, 86, 90, 91, 93, 102, 108, 109, 112, 121, 122, 126, 167, 179]}, "(ζ, ζ, 0)": {"ζ = 0": [-72, 0, 0, 0, 38, 38, 59, 75, 75, 90, 109, 109, 118, 118, 123, 125, 127, 132, 144, 189, 196], "ζ = 1/6*": [39, 45, 49, 54, 56, 67, 68, 76, 82, 84, 87, 95, 98, 101, 109, 114, 115, 148, 154, 156, 166], "ζ = 1/4": [27, 50, 58, 60, 68, 76, 79, 81, 82, 87, 92, 95, 97, 109, 114, 118, 119, 137, 143, 152, 161], "ζ = 1/3*": [38, 41, 64, 65, 71, 80, 82, 82, 84, 89, 90, 94, 96, 99, 113, 118, 120, 146, 146, 156, 156], "ζ = 1/2": [-30, 27, 58, 65, 73, 74, 75, 82, 86, 90, 91, 93, 102, 108, 109, 112, 121, 122, 126, 167, 179]}, "(0, 0, ζ)": {"ζ = 0": [-72, -72, 0, 0, 0, 38, 38, 59, 75, 75, 96, 109, 109, 118, 118, 123, 127, 127, 157, 191, 196], "ζ = 3/8*": [-66, -66, 7, 7, 8, 37, 37, 58, 75, 75, 96, 109, 109, 117, 117, 123, 128, 128, 157, 192, 196], "ζ = 3/4*": [-50, -50, 15, 16, 16, 36, 36, 55, 75, 75, 97, 109, 109, 114, 114, 123, 128, 128, 158, 192, 196], "ζ = 9/8*": [-29, -29, 21, 30, 30, 35, 35, 52, 76, 76, 97, 108, 108, 111, 111, 123, 129, 129, 160, 193, 196], "ζ = 3/2": [-21, -21, 23, 34, 34, 41, 41, 51, 76, 76, 97, 107, 107, 110, 110, 123, 129, 129, 160, 193, 196]}}, "density_of_states": {"bin_width_cm-1": 10, "percent_of_modes": [0, 1, 2, 3, 5, 7, 7, 10, 12, 10, 7, 11, 6, 2, 2, 3, 4, 3, 1, 0], "percent_imaginary": 0.9}, "mean_frequency_cm-1": null, "zero_point_energy_meV_per_atom": null, "vibrational_entropy_J_per_K_mol_atoms": null, "isochoric_heat_capacity_J_per_K_mol_atoms": null}, "ground_state": {"method": "r²SCAN+rVV10", "program": "our DFT code", "energy_above_hull_meV_per_atom": 22, "magnetic_order": "none"}, "notes_on_the_results": {"notes": ["There are imaginary modes at 5 of the 8 wavevectors that were calculated. The lowest calculated mode is 72i cm⁻¹ at Γ. It has 52% of its kinetic energy on As, 31% on Te and 18% on Ge, and moves the atoms mostly perpendicular to c. As moves furthest. So the crystal would distort at 0 K, unless zero-point motion prevents it. Heat can make such a structure stable, which harmonic phonons can't show.", "The optical frequencies at Γ are without the shift of the longitudinal modes, which takes none above the highest.", "The sums over the modes don't count as values, since they need every mode to be real. With every imaginary mode, which is 0.9% of all, taken as a real one of the same size, the sums over the zone give a mean frequency of 94 cm⁻¹, a zero-point energy of 17.5 meV per atom, and at 298 K an entropy of 47.5 and a heat capacity of 24.5 J/(K·mol of atoms).", "The remaining notes are on the crystal's structure and ground state.", "In r²SCAN+rVV10, a gap as narrow as this crystal's is often half the real one, or less."]}, "run_times": {"this_property": ["Our DFT code, r²SCAN+rVV10 single point (7 atoms, 512 k-points): 21 s on 4 vCPUs (AMD EPYC).", "Our DFT code, r²SCAN+rVV10 single point, 54 runs: from 19 s (7 atoms, 512 k-points) to 2.8 min (28 atoms, 128 k-points) on 16 vCPUs (AMD EPYC), summing to 67 min.", "Our DFT code, r²SCAN DFPT permittivity and Born charges with their ground state (7 atoms, 256 k-points, 484-point k-mesh for the density and further k-points of its own for the field's response): 11 min on 16 vCPUs (Intel Xeon).", "phonopy, phonon spectrum and thermal properties from given force constants (7 atoms): 2 s on 4 vCPUs (Intel Xeon).", "phonopy, phonon density of states from given force constants (7 atoms): 2 s on 4 vCPUs (Intel Xeon).", "phonopy, phonon dispersion from given force constants (7 atoms): 1 s on 4 vCPUs (Intel Xeon).", "Together these used 21 vCPU-hours."]}}